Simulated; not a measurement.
{"series": "SiH3Cl*, on the clean faces of conductors", "what_changes": "the face", "about": "These values are gathered from the members' own records, and the series may have further members that aren't given here. A pair of members is compared in the methods that have both. The methods disagree on it if two put it in opposite orders, each by more than any stated margin, and it's otherwise too close to tell if one is within that margin. Signs are counted likewise. A percentage is null where the mean size is within the margin. Agreement between methods doesn't show that they're right.", "quantities": [{"quantity": "the energy of SiH3Cl(g) → SiH3Cl*, in eV", "methods_and_checks": ["Plane-wave PAW DFT. rev-vdW-DF2 made the structures and vibrations, from starts that learned potentials proposed, and r²SCAN+rVV10, optB88-vdW and RPBE are single points on those structures. optB88-vdW is close kin to rev-vdW-DF2, so their agreement shows little, and RPBE has no dispersion, so it binds large fragments too weakly. A star marks what is adsorbed. Each fragment is alone in its cell on a clean face, where a film that grows is crowded and rough. Energies are electronic, with no zero-point energy unless they say so. Against 9 binding energies of H, O and small molecules on Ru, Rh and Ir, derived from measurements, the mean absolute error was 0.33 eV (29% of the mean size) in rev-vdW-DF2, 0.49 (43%) in r²SCAN+rVV10, 0.33 (29%) in optB88-vdW and 0.29 (25%) in RPBE. In rev-vdW-DF2, all of them were too strong. RPBE's error is mostly that of NH₃ and two alkanes, which it binds too weakly or not at all. In rev-vdW-DF2, 7 differences between them of over 0.2 eV (0.61 on average) were 25% off, and 100% had the right sign. So rev-vdW-DF2 missed our pass mark (0.2 eV and 25%, with differences under 50% off and 85% right in sign). Trends between faces are barely tested. No measured case had a halogen, a precursor or a large ligand, or was on Mo or a compound."], "members": [{"member": "C49-TiSi₂(021)", "rev-vdW-DF2": -0.41, "r²SCAN+rVV10": -0.4, "optB88-vdW": -0.39, "RPBE": 0.22}, {"member": "C54-TiSi₂(111)", "note": "It has a pose 0.24 eV lower in rev-vdW-DF2 that counts as broken, though its Si–H distance is only 1.93 Å, so its energy depends on where a bond is taken to end. In DFT 3 of its 5 starts didn't stay whole, and the lowest of those became SiH2Cl* + H*, so this minimum may be a high and short-lived one, whose energy is no guide to how strongly the face binds it.", "rev-vdW-DF2": -0.28, "r²SCAN+rVV10": -0.28, "optB88-vdW": -0.35, "RPBE": 0.14}, {"member": "C54-TiSi₂(131)", "note": "In DFT 1 of its 5 starts didn't stay whole, and the lowest of those became SiH2Cl* + H*, so this minimum may be a high and short-lived one, whose energy is no guide to how strongly the face binds it.", "rev-vdW-DF2": -1.58, "r²SCAN+rVV10": -1.61, "optB88-vdW": -1.51, "RPBE": -0.7}, {"member": "CoSi(100)", "rev-vdW-DF2": -1.57, "r²SCAN+rVV10": -1.78, "optB88-vdW": -1.49, "RPBE": -0.74}, {"member": "CoSi₂(110)", "note": "In DFT 2 of its 5 starts didn't stay whole, and the lowest of those became SiH2Cl* + H*, so this minimum may be a high and short-lived one, whose energy is no guide to how strongly the face binds it.", "rev-vdW-DF2": -0.44, "r²SCAN+rVV10": -0.51, "optB88-vdW": -0.49, "RPBE": 0.16}, {"member": "CoSi₂(111)", "rev-vdW-DF2": -0.29, "r²SCAN+rVV10": -0.29, "optB88-vdW": -0.36, "RPBE": 0.14}, {"member": "CsCl-type RuSi(110)", "note": "In DFT 1 of its 2 starts didn't stay whole, and the lowest of those became SiH2Cl* + H*, so this minimum may be a high and short-lived one, whose energy is no guide to how strongly the face binds it.", "rev-vdW-DF2": -1.68, "r²SCAN+rVV10": -1.9, "optB88-vdW": -1.5, "RPBE": -0.93}, {"member": "Cu(111)", "rev-vdW-DF2": -0.39, "r²SCAN+rVV10": -0.8, "optB88-vdW": -0.27, "RPBE": 0.43}, {"member": "HfSi(210)", "rev-vdW-DF2": -1.59, "r²SCAN+rVV10": -1.66, "optB88-vdW": -1.49, "RPBE": -0.69}, {"member": "Ir(111)", "note": "In DFT 3 of its 4 starts didn't stay whole, and the lowest of those became SiCl* + 3 H*, so this minimum may be a high and short-lived one, whose energy is no guide to how strongly the face binds it.", "rev-vdW-DF2": -0.44, "r²SCAN+rVV10": -0.58, "optB88-vdW": -0.47, "RPBE": 0.32}, {"member": "IrSi(011)", "note": "In DFT 4 of its 5 starts didn't stay whole, and the lowest of those became SiH2* + Cl* + H*, so this minimum may be a high and short-lived one, whose energy is no guide to how strongly the face binds it.", "rev-vdW-DF2": -0.39, "r²SCAN+rVV10": -0.46, "optB88-vdW": -0.43, "RPBE": 0.2}, {"member": "MnP-type RhSi(011)", "note": "In DFT 3 of its 5 starts didn't stay whole, and the lowest of those became SiH2* + Cl* + H*, so this minimum may be a high and short-lived one, whose energy is no guide to how strongly the face binds it.", "rev-vdW-DF2": -0.61, "r²SCAN+rVV10": -0.69, "optB88-vdW": -0.55, "RPBE": 0.08}, {"member": "Mo(110)", "note": "In DFT 2 of its 3 starts didn't stay whole, and the lowest of those became SiH2* + Cl* + H*, so this minimum may be a high and short-lived one, whose energy is no guide to how strongly the face binds it.", "rev-vdW-DF2": -2.51, "r²SCAN+rVV10": -2.84, "optB88-vdW": -2.33, "RPBE": -1.82}, {"member": "Mo(111)", "note": "In DFT 1 of its 2 starts didn't stay whole, and the lowest of those became SiH2Cl* + H*, so this minimum may be a high and short-lived one, whose energy is no guide to how strongly the face binds it.", "rev-vdW-DF2": -1.93, "r²SCAN+rVV10": -2.17, "optB88-vdW": -1.86, "RPBE": -1.15}, {"member": "Mo(321)", "note": "In DFT 3 of its 4 starts didn't stay whole, and the lowest of those became SiH2* + Cl* + H*, so this minimum may be a high and short-lived one, whose energy is no guide to how strongly the face binds it.", "rev-vdW-DF2": -2.28, "r²SCAN+rVV10": -2.59, "optB88-vdW": -2.14, "RPBE": -1.43}, {"member": "Mo₃Si(110)", "rev-vdW-DF2": -1.57, "r²SCAN+rVV10": -1.69, "optB88-vdW": -1.43, "RPBE": -0.9}, {"member": "Mo₅Si₃(110)", "rev-vdW-DF2": -1.3, "r²SCAN+rVV10": -1.43, "optB88-vdW": -1.19, "RPBE": -0.55}, {"member": "NbSi₂(10-12)", "note": "In DFT 1 of its 4 starts didn't stay whole, and the lowest of those became SiH2Cl* + H*, so this minimum may be a high and short-lived one, whose energy is no guide to how strongly the face binds it.", "rev-vdW-DF2": -1.0, "r²SCAN+rVV10": -1.03, "optB88-vdW": -0.84, "RPBE": -0.22}, {"member": "NiSi(010)", "note": "In DFT 1 of its 5 starts didn't stay whole, and the lowest of those became SiH2Cl* + H*, so this minimum may be a high and short-lived one, whose energy is no guide to how strongly the face binds it.", "rev-vdW-DF2": -0.96, "r²SCAN+rVV10": -1.14, "optB88-vdW": -0.85, "RPBE": -0.22}, {"member": "NiSi(111)", "rev-vdW-DF2": -0.35, "r²SCAN+rVV10": -0.37, "optB88-vdW": -0.41, "RPBE": 0.18}, {"member": "NiSi₂(111)", "rev-vdW-DF2": -0.29, "r²SCAN+rVV10": -0.3, "optB88-vdW": -0.36, "RPBE": 0.15}, {"member": "PtSi(011)", "rev-vdW-DF2": -0.32, "r²SCAN+rVV10": -0.35, "optB88-vdW": -0.4, "RPBE": 0.19}, {"member": "ScSi(010)", "note": "In DFT 3 of its 5 starts didn't stay whole, and the lowest of those became SiH2Cl* + H*, so this minimum may be a high and short-lived one, whose energy is no guide to how strongly the face binds it.", "rev-vdW-DF2": -1.24, "r²SCAN+rVV10": -1.3, "optB88-vdW": -1.2, "RPBE": -0.63}, {"member": "TaSi₂(10-12)", "rev-vdW-DF2": -0.96, "r²SCAN+rVV10": -1.03, "optB88-vdW": -0.81, "RPBE": -0.19}, {"member": "TiSi(210)", "rev-vdW-DF2": -1.45, "r²SCAN+rVV10": -1.47, "optB88-vdW": -1.34, "RPBE": -0.52}, {"member": "Ti₅Si₃(0001)", "note": "It has no spin in r²SCAN+rVV10, which would make the slab a stronger magnet. Its energy includes rev-vdW-DF2's change with spin less the clean slab's, of -0.01 eV. It had the program's warning on its electronic state: unconfirmed state.", "rev-vdW-DF2": -2.65, "r²SCAN+rVV10": -2.79, "optB88-vdW": -2.54, "RPBE": -1.71}, {"member": "W(110)", "note": "In DFT 2 of its 3 starts didn't stay whole, and the lowest of those became SiH3* + Cl*, so this minimum may be a high and short-lived one, whose energy is no guide to how strongly the face binds it.", "rev-vdW-DF2": -2.74, "r²SCAN+rVV10": -3.22, "optB88-vdW": -2.51, "RPBE": -2.07}, {"member": "ZrSi₂(021)", "rev-vdW-DF2": -0.5, "r²SCAN+rVV10": -0.5, "optB88-vdW": -0.52, "RPBE": 0.05}, {"member": "hexagonal MoSi₂(10-11)", "rev-vdW-DF2": -0.35, "r²SCAN+rVV10": -0.34, "optB88-vdW": -0.41, "RPBE": 0.15}, {"member": "tetragonal MoSi₂(110)", "rev-vdW-DF2": -1.61, "r²SCAN+rVV10": -1.63, "optB88-vdW": -1.52, "RPBE": -0.71}, {"member": "tetragonal MoSi₂(112)", "rev-vdW-DF2": -0.34, "r²SCAN+rVV10": -0.35, "optB88-vdW": -0.4, "RPBE": 0.14}, {"member": "tetragonal WSi₂(112)", "rev-vdW-DF2": -0.34, "r²SCAN+rVV10": -0.35, "optB88-vdW": -0.39, "RPBE": 0.14}, {"member": "δ-Ni₂Si(100)", "rev-vdW-DF2": -1.84, "r²SCAN+rVV10": -2.12, "optB88-vdW": -1.7, "RPBE": -1.07}], "agreement": {"margin": 0.05, "all methods but RPBE": {"on_each_member's_sign": {"agree": 33, "disagree": 0}, "on_each_pair's_order": {"agree": 443, "disagree": 17, "too_close_to_tell": 68}}, "all methods": {"on_each_member's_sign": {"agree": 18, "disagree": 14, "too_close_to_tell": 1}, "on_each_pair's_order": {"agree": 420, "disagree": 43, "too_close_to_tell": 65}}, "r²SCAN+rVV10 against rev-vdW-DF2": {"on_each_member's_sign": {"agree": 33, "disagree": 0}, "on_each_pair's_order": {"agree": 463, "disagree": 3, "too_close_to_tell": 62}, "mean_difference": -0.114, "mean_absolute_difference_as_percent_of_the_mean_size": 10.5, "mean_absolute_difference_in_changes_between_members_as_percent_of_their_mean_size": 15.9}, "optB88-vdW against rev-vdW-DF2": {"on_each_member's_sign": {"agree": 33, "disagree": 0}, "on_each_pair's_order": {"agree": 449, "disagree": 4, "too_close_to_tell": 75}, "mean_difference": 0.053, "mean_absolute_difference_as_percent_of_the_mean_size": 8.5, "mean_absolute_difference_in_changes_between_members_as_percent_of_their_mean_size": 12.2}, "RPBE against rev-vdW-DF2": {"on_each_member's_sign": {"agree": 18, "disagree": 14, "too_close_to_tell": 1}, "on_each_pair's_order": {"agree": 431, "disagree": 23, "too_close_to_tell": 74}, "mean_difference": 0.686, "mean_absolute_difference_as_percent_of_the_mean_size": 62.5, "mean_absolute_difference_in_changes_between_members_as_percent_of_their_mean_size": 20.9}}}]}